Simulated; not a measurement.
{"formula": "NaAuThSe3", "space_group": "Cmcm", "property": "Mössbauer parameters", "of": {"nucleus": "197Au"}, "method": {"name": "r²SCAN+rVV10", "program": "dft", "known_error": "Those of linear gold(I) were 11 to 38% too small, and those of square-planar gold(III) up to 1.9 mm/s off, most of all where the measured one is near zero."}, "notes": ["Spin–orbit coupling is left out, which can move the gradients at and beside Au and Th. In our tests it moved some heavy elements' by next to nothing, and Bi's in Bi₂Se₃ by over half.", "The remaining notes are on the crystal's structure and ground state.", "The gap in r²SCAN+rVV10 is typically 20 to 30% too narrow, by our tests."], "values": {"sites": {"Au": {"isomer_shift_mm_per_s": null, "quadrupole_splitting_mm_per_s": -1.05, "Vzz_1e21_V_per_m2": -9.31, "asymmetry": 0.63, "Vzz_axis": "along c"}}}, "structure": {"cell": {"a": 4.172, "b": 13.614, "c": 10.846}, "sites": [["Na", "4c", 0, 0.2398, 0.25], ["Au", "4c", 0, 0.5312, 0.25], ["Th", "4a", 0, 0, 0], ["Se", "4c", 0, 0.9085, 0.25], ["Se", "8f", 0, 0.3563, 0.5588]], "relaxed_in": "r²SCAN+rVV10", "starting_structure": "a calculated one from the Open Quantum Materials Database"}, "ground_state": {"method": "r²SCAN+rVV10", "program": "dft", "energy_above_hull_meV_per_atom": 64, "magnetic_order": "none"}, "notes_on_the_results": {"notes": ["The parameters are for atoms at rest. Velocities are for the γ ray of 77.3 keV. The splitting has the sign of eQVzz, for the ground level's tabulated quadrupole moment Q of +547 mb (Stone, IAEA, INDC(NDS)-0833, 2021).", "At Au the isomer shift comes out as −0.52 mm/s.", "By Löwdin's projections in the DFT code, Au's d orbitals hold 9.69 electrons, and dxy + dx²−y² − (dxz + dyz)/2 − dz² is +0.06, with z along the axis of Vzz. These counts move charge from anions to cations, so they compare only between sites with like neighbours, and to about 0.03 electron. A positive imbalance makes Vzz more positive, but uneven p orbitals, which aren't counted, often outweigh it.", "The isomer shift is against a source in Pt, from the density at the nucleus by a straight line that is fitted to the measured shifts of 12 sites. It misses those by nearly a fifth of their range, so the shift isn't given as a value."]}, "run_times": {"this_property": ["r²SCAN+rVV10 single point with electric field gradients (12 atoms, 144 k-points): 49 s on 4 vCPUs (Intel Xeon).", "r²SCAN+rVV10 single point (12 atoms, 144 k-points): 63 s on 4 vCPUs (Intel Xeon).", "Together these used 7.5 vCPU-minutes."]}}